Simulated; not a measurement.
{"formula": "CaIn2F8", "space_group": "C2/m", "property": "Bader charges", "method": {"name": "r²SCAN, with Bader's analysis of the density", "program": "our DFT code", "known_error": "In our tests on over 100 crystals, our DFT code's and VASP's mean charges of an element differed by 0.01 e in the median, and by about 0.3 e at most, in perchlorates, where our DFT code's match a calculation with all the electrons."}, "notes": ["A Bader charge is not an oxidation state: in a salt it's usually smaller, and in an alloy it also counts how the atoms share the space.", "Our own script averages the atoms' charges, and gives any maximum of the density on a bond between two like atoms of a non-metal or metalloid to those atoms.", "The remaining notes are on the crystal's structure and ground state.", "The gap of a halide in r²SCAN is typically 25 to 35% too narrow, by our tests."], "values": {"mean_charges_e": {"Ca": 1.72, "In": 2.22, "F": -0.77}, "mean_basin_volumes_Å3": {"Ca": 12.4, "In": 10.9, "F": 15.6}}, "structure": {"cell": {"a": 8.886, "b": 6.689, "c": 5.512, "beta": 103.21}, "sites": [["Ca", "2a", 0, 0, 0], ["In", "4i", 0.3192, 0, 0.5561], ["F", "4i", 0.1883, 0, 0.811], ["F", "4i", 0.438, 0, 0.2683], ["F", "8j", 0.1433, 0.1921, 0.3206]], "relaxed_in": "r²SCAN", "starting_structure": "a calculated one from the Alexandria database"}, "ground_state": {"method": "r²SCAN", "program": "our DFT code", "energy_above_hull_meV_per_atom": 33, "magnetic_order": "none"}, "run_times": {"this_property": ["Our DFT code, r²SCAN single point with Bader charges (11 atoms, 245 k-points): 17 s on 4 vCPUs (AMD EPYC)."]}}